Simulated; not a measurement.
{"material": "amorphous Si₅₉Al₄₁ oxynitride with 49% N", "nominal_atomic_percent": {"Al": 16.79, "N": 28.93, "O": 30.11, "Si": 24.16}, "how_its_cells_were_made": "The learned potential PET-MAD-S 1.6 cooled 6 melts of about 100 atoms (starting temperature 3700 to 4100 K) at 82 to 91 K/ps, with its pressure corrected to DFT's, to 45% of their starting temperature, and then to 300 K in a few ps. VASP, in r²SCAN+rVV10 without spin, then relaxed each glass's atoms and volume at 0 K. Springs kept the hot anions from pairing. So fast a quench leaves more disorder than a real glass has, and the composition may really crystallise or unmix.", "cell": "Number 6 of 6. One cell's values scatter about the glass's.", "atoms_in_the_cell": {"Al": 17, "N": 29, "O": 30, "Si": 24}, "structure": {"method": "A learned potential's quench, last relaxed in r²SCAN+rVV10 by our DFT code.", "cubic_cell_side_angstrom": 10.398, "positions_angstrom": {"Al": [[4.82, 1.97, 6.09], [8.43, 1.1, 6.25], [7.61, 6.58, 8.0], [5.38, 6.22, 0.11], [1.18, 9.11, 9.85], [6.88, 2.92, 4.11], [6.73, 5.96, 5.06], [5.46, 7.93, 3.23], [0.35, 7.24, 7.88], [8.08, 9.2, 8.35], [1.52, 9.53, 4.73], [3.39, 3.7, 3.87], [1.87, 6.52, 4.79], [1.83, 2.11, 5.83], [0.02, 7.77, 3.31], [4.15, 8.94, 0.43], [9.69, 3.97, 9.8]], "N": [[5.15, 8.41, 5.01], [7.02, 5.45, 6.78], [4.35, 0.04, 9.88], [7.08, 1.8, 2.49], [1.45, 0.35, 6.07], [8.26, 6.95, 4.65], [10.12, 7.73, 1.54], [2.0, 0.8, 8.68], [7.88, 2.57, 7.47], [4.36, 5.12, 1.2], [4.14, 9.34, 7.47], [4.43, 1.76, 7.85], [9.34, 5.4, 0.49], [3.18, 3.37, 9.76], [4.51, 7.56, 9.78], [9.79, 4.29, 5.65], [7.77, 9.69, 5.86], [9.03, 7.75, 7.34], [2.64, 3.09, 2.24], [7.15, 0.31, 8.93], [1.84, 8.03, 3.42], [10.29, 10.24, 0.08], [1.44, 3.21, 7.3], [6.95, 4.35, 1.45], [9.48, 0.53, 7.78], [8.55, 2.33, 10.37], [2.14, 0.21, 3.14], [0.56, 2.69, 9.91], [0.96, 2.42, 4.29]], "O": [[7.03, 5.88, 9.6], [8.62, 9.84, 2.05], [1.62, 5.36, 0.84], [8.55, 2.06, 4.74], [5.2, 3.63, 3.41], [5.6, 6.16, 3.55], [10.14, 8.81, 4.81], [3.45, 2.48, 5.18], [6.56, 9.47, 3.4], [2.4, 8.07, 5.74], [8.43, 8.45, 9.96], [9.53, 4.15, 3.19], [5.83, 2.21, 10.36], [9.92, 4.93, 8.33], [0.76, 7.24, 9.65], [2.37, 9.02, 0.75], [0.15, 1.72, 1.98], [4.4, 6.93, 7.11], [6.58, 8.08, 8.06], [6.65, 6.86, 1.38], [4.22, 8.67, 2.21], [2.96, 5.24, 4.48], [5.67, 3.98, 8.43], [6.04, 3.2, 5.8], [7.51, 4.6, 4.24], [5.7, 0.79, 5.18], [0.22, 6.21, 4.09], [1.09, 6.07, 6.72], [6.27, 10.12, 1.01], [1.03, 8.95, 8.06]], "Si": [[7.19, 0.12, 2.29], [3.66, 0.32, 8.36], [6.26, 9.7, 5.07], [4.68, 2.91, 9.09], [7.73, 5.74, 0.73], [1.56, 1.83, 2.81], [0.33, 6.38, 0.62], [2.87, 4.21, 0.95], [1.86, 2.57, 8.86], [9.28, 9.03, 0.79], [8.79, 8.25, 5.66], [3.93, 8.21, 6.18], [0.79, 0.13, 7.57], [9.16, 5.36, 4.38], [5.55, 4.88, 2.4], [8.3, 1.53, 8.72], [10.2, 1.5, 0.43], [6.77, 3.85, 7.16], [7.17, 2.72, 1.06], [4.95, 7.99, 8.26], [5.93, 0.5, 10.03], [0.4, 4.55, 6.97], [9.87, 3.11, 4.4], [2.55, 9.14, 2.43]]}}, "density": {"method": "The volume that VASP's r²SCAN+rVV10 gave after the learned potential's quench.", "known_error": "It was 4% from the measured density (root mean square) in 45 oxide glasses and dense films.", "g_per_cm3": 2.98}, "thermal_conductivity": {"method": "Calculated by the harmonic theory of Allen and Feldman, in r²SCAN+rVV10 without spin, by our plane-wave PAW DFT code. That relaxed the cell's atoms again at its volume, to 0.003 eV/Å, and found its force constants by perturbation theory, at 500 eV and Γ. They were interpolated to 4×4×4 wavevectors, with the long-ranged forces of the Born charges. A mode's diffusivity sums its couplings to the others by the heat flux, and we gave that sum's delta function a Gaussian's standard deviation of 1.7 meV, which is four spacings of the lower half of the modes. The modes have Bose–Einstein statistics, and the structure is frozen at every temperature. Anharmonicity, the long free paths of sound waves, any electrons' heat and a film's interfaces are left out.", "known_error": "It usually reads low, and it failed its check on films. For about 55 bulk oxide glasses at room temperature, it gave a median 0.8 of the measured value, and 0.65 to 1.1 for eight in ten. About a quarter of those were measured as diffusivities, which we multiplied by our own heat capacities. For 19 oxide and nitride films the median was 0.8 too, but that range was 0.5 to 1.6, and it predicted the changes between one laboratory's films no better than assuming none. In–Zn and In–Ga–Zn oxides read 0.45 to 0.75, and no oxide of Hf or Zr could be checked. Other temperatures are nearly unchecked, and the cold values can be much lower still, as Si₃N₄'s was at 100 K.", "cautions": ["Some of these results are doubtful; see the notes after them."], "at_300_k_w_per_m_k": 1.35, "along_x_y_and_z_at_300_k_w_per_m_k": [1.23, 1.4, 1.44], "by_temperature_w_per_m_k": {"100 K": 0.531, "150 K": 0.834, "200 K": 1.06, "250 K": 1.23, "300 K": 1.35, "400 K": 1.52, "500 K": 1.62, "600 K": 1.68}, "notes_on_the_results": {"cautions": ["In this cell, halving or doubling the Gaussian changes the value at 100 K by 11%."]}}, "dielectric_response": {"method": "Perturbation theory in r²SCAN+rVV10 by our DFT code, on a shifted 2×2×2 mesh, with the ions' part from the harmonic modes at Γ. One soft mode can dominate that part in a cell.", "known_error": "These weren't themselves checked against measurements. In 356 oxide cells both constants were a median 2% above those of a method in VASP, whose static constant erred by about 25% against measured oxides. That one was 1.6 to 1.8 times too high for five of nine films with much La or Zr, and only 0.4 to 0.6 of the four highest measured constants, those of Nb₂O₅, SrTa₂O₆, LaLuO₃ and a bismuth borate.", "electronic_dielectric_constant": 3.36, "static_dielectric_constant": 8.93, "mean_born_charges_e": {"Al": 2.85, "N": -2.28, "O": -1.97, "Si": 3.2}}, "run_times": ["r²SCAN+rVV10 relaxation, perturbation theory with a field and Allen–Feldman sums in our DFT code (100 atoms): 350 s on 16 vCPUs (AMD EPYC)."]}